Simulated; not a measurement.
{"formula": "HgInAsSe", "space_group": "R3m", "property": "point defect", "of": {"defect": "Li on Hg's site"}, "method": {"name": "r²SCAN+rVV10 supercell at one k-point, searched from several starting structures in PBEsol, corrected for its size, and set against HSE06's band edges", "program": "VASP 6.6.1, with our DFT code for the band edges and the permittivity, and pydefect 0.10.1 for the correction", "known_error": "Twenty-four acceptors' levels were 0.26 eV from measured ones on average, and mostly too deep; formation energies were 0.5 eV off for Schottky and Frenkel pairs, nearly all in halides, and a like calculation of neutral oxygen vacancies was 0.8 eV off; those tests had no host whose gap r²SCAN closes."}, "notes": ["Charges from +1 to −1 were calculated, in a supercell of 48 atoms whose images lie 11.4 Å apart. There, at one mean-value k-point, away from Γ, VASP relaxed ten defect structures with PBEsol, and then, with r²SCAN+rVV10, the best at each charge that the defect held. A relaxation stops, often at its first step in the second functional, once it is predicted to gain under 4 meV more in the first or 8 meV in the second, and that gain is counted. One that runs out of steps may have up to 50 meV left. The size correction (after Kumagai and Oba) uses a static permittivity of 16.0 to 18.5 by axis, from our DFT code's perturbation theory with r²SCAN. That functional gives this crystal next to no gap, so the permittivity is a rough one, from a coarse k-mesh that avoids the points of high symmetry."], "caution": "Some of these results are doubtful; see the notes after them.", "values": {"host_band_gap_eV": 0.2, "stable_charges": [0, -1], "transition_levels": [{"charges": "0/-1", "above_valence_band_eV": 0.02, "below_conduction_band_eV": 0.18, "kind": "shallow acceptor"}], "formation_energy_with_fermi_level_at_valence_band_top_eV": {"0": 1.14, "-1": 1.16}, "formation_energy_with_fermi_level_in_mid_gap_eV": 1.06, "growth_for_these_energies": {"favours_the_defect": "most", "chemical_potentials_from_elements_at_0_K_eV": {"Li": -2.08, "Hg": 0.0}, "in_equilibrium_with": ["the phases into which the crystal would decompose, in its place", "elemental As", "elemental Hg", "solid InAs from the Materials Project", "solid HgIn₃AsSe₄ (structure by analogy)", "solid LiIn₅Se₈ from Alexandria"]}}, "structure": {"cell": {"a": 4.311, "c": 21.274}, "sites": [["Hg", "3a", 0, 0, 0], ["In", "3a", 0, 0, 0.4926], ["As", "3a", 0, 0, 0.1207], ["Se", "3a", 0, 0, 0.6159]], "relaxed_in": "r²SCAN+rVV10", "starting_structure": "a calculated one, made by putting other elements into a structure from the Materials Project or the Crystallography Open Database and relaxing it with the learned potential PET-OMat"}, "ground_state": {"method": "r²SCAN+rVV10", "program": "our DFT code", "energy_above_hull_meV_per_atom": 24, "magnetic_order": "none"}, "notes_on_the_results": {"notes": ["Aligned by the mean electrostatic potential, HSE06's valence-band top lies 0.18 eV below r²SCAN+rVV10's, and its conduction-band bottom 0.03 eV above r²SCAN+rVV10's, whose gap is 0.00 eV with the supercell's settings. Since its bands meet or nearly do, r²SCAN+rVV10's edges needn't be the same states as HSE06's, so whatever rests on them is rough. Spin–orbit coupling is left out, and may narrow that gap by up to a few tenths of an eV. Unless it is said below, a deep level stays put while those edges move, so its depth changes by that edge's shift.", "The level (0/−1) is shallow: no deeper state of its hole was found by a search that began in PBEsol, and a hydrogen-like model with a calculated band mass of 0.55 free-electron masses binds it by roughly 0.024 eV.", "At a charge of −1, it has 3 Se at 2.54 Å and 1 As at 2.58 Å, where Hg had 1 As at 2.57 Å and 3 Se at 2.71 Å, and lies 0.3 Å off the site.", "These energies put the crystal 24 meV per atom above its competing phases of other formulas, which is within the functional's error, so it is taken as level with them, which narrows the chemical potentials' range or fixes them.", "With the Fermi level at the valence-band top, the formation energy is 2.00 eV at a charge of +1. By these runs that charge is never stable, and in a larger cell the defect may not keep it.", "With so narrow a gap in r²SCAN the bands are far from parabolic, so the band mass is rough, and so is a shallow level's depth. Only the nearest neighbours are listed, so longer bonds may be left out.", "The remaining notes are on the crystal's structure and ground state.", "The ground state's bands, in r²SCAN+rVV10, touch or overlap only slightly, and that functional can close a real gap."]}, "run_times": {"this_property": ["Our DFT code, r²SCAN single point, 2 runs (4 atoms): 4 s (108 k-points) and 31 s (2,048 k-points) on 4 vCPUs (AMD EPYC).", "Our DFT code, r²SCAN single point with band energies, 2 runs (4 atoms, 500 k-points): 13 s (bands at 3 k-points) and 22 s (bands at 213 k-points) on 4 vCPUs (AMD EPYC).", "Our DFT code, r²SCAN single point with band energies (4 atoms, 500 k-points, bands at 663 k-points): 14 s on 16 vCPUs (AMD EPYC).", "Our DFT code, HSE06 single point (4 atoms, 196 k-points): 37 s on 16 vCPUs (AMD EPYC).", "Our DFT code, HSE06 single point with band energies, 2 runs (4 atoms, 196 k-points, bands at 3 k-points): 47 to 57 s each on 16 vCPUs (AMD EPYC).", "Our DFT code, r²SCAN single point with band energies (4 atoms, 196 k-points, bands at 4 k-points): 4 s on 4 vCPUs (AMD EPYC).", "Our DFT code, r²SCAN DFPT permittivity and Born charges with their ground state (4 atoms, 64 k-points): 82 s on 4 vCPUs (AMD EPYC).", "Our DFT code, r²SCAN DFPT Γ-point phonons with their ground state (4 atoms, 64 k-points): 3.2 min on 4 vCPUs (AMD EPYC).", "pydefect, finite-size charge corrections, 9 runs: 2 to 3 s each on 4 vCPUs (AMD EPYC), summing to 22 s.", "Its runs, timed or not, include those on the perfect crystal, and any on an element, but not those behind its hull of competing phases."]}}